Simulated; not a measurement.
{"material": "amorphous Si₆₄Ca₂₃Zr₁₃ oxynitride with 44% N", "nominal_atomic_percent": {"Ca": 9.38, "N": 26.05, "O": 33.15, "Si": 26.11, "Zr": 5.3}, "how_its_cells_were_made": "The learned potential PET-MAD-S 1.6 cooled 6 melts of about 100 atoms (starting temperature 3600 to 4200 K) at 80 to 92 K/ps, with its pressure corrected to DFT's, to 45% of their starting temperature, and then to 300 K in a few ps. VASP, in r²SCAN+rVV10 without spin, then relaxed each glass's atoms and volume at 0 K. Springs kept the hot anions from pairing. So fast a quench leaves more disorder than a real glass has, and the composition may really crystallise or unmix.", "cell": "Number 1 of 6. One cell's values scatter about the glass's.", "atoms_in_the_cell": {"Ca": 10, "N": 26, "O": 33, "Si": 26, "Zr": 5}, "structure": {"method": "A learned potential's quench, last relaxed in r²SCAN+rVV10 by our DFT code.", "cubic_cell_side_angstrom": 10.861, "positions_angstrom": {"Ca": [[10.81, 9.07, 3.7], [7.82, 3.46, 2.53], [4.43, 2.15, 3.33], [8.43, 7.5, 2.26], [8.19, 3.29, 6.82], [7.32, 6.9, 8.89], [6.66, 10.69, 1.77], [8.78, 9.37, 6.38], [1.87, 0.2, 5.67], [3.31, 4.82, 10.59]], "N": [[10.44, 6.98, 7.08], [0.38, 10.62, 1.74], [1.83, 8.0, 7.96], [4.25, 6.71, 7.38], [9.22, 3.06, 4.67], [4.04, 7.5, 3.01], [5.06, 1.29, 7.66], [6.7, 7.76, 6.63], [1.8, 7.4, 5.01], [1.28, 3.15, 4.78], [4.79, 3.06, 9.77], [2.68, 10.13, 0.97], [2.32, 9.63, 3.78], [0.06, 0.82, 4.22], [6.34, 2.32, 5.41], [10.77, 5.44, 4.76], [0.86, 1.43, 10.52], [5.43, 5.75, 5.01], [3.09, 2.77, 1.03], [9.67, 3.17, 9.75], [7.21, 4.1, 0.07], [5.77, 5.33, 2.16], [2.22, 5.14, 8.36], [9.11, 0.37, 10.82], [8.77, 1.4, 2.48], [0.01, 3.78, 7.01]], "O": [[8.76, 9.63, 2.16], [7.4, 6.87, 0.39], [3.3, 7.15, 10.08], [5.85, 0.23, 3.81], [5.52, 9.04, 0.74], [1.85, 5.5, 2.86], [9.26, 7.81, 4.76], [8.94, 8.98, 8.89], [8.37, 0.44, 4.98], [4.0, 0.8, 10.13], [6.83, 4.38, 8.2], [2.57, 2.11, 8.15], [4.48, 3.92, 6.88], [7.04, 10.74, 8.99], [0.65, 9.66, 9.93], [5.57, 1.76, 1.38], [0.36, 9.41, 6.16], [9.17, 5.62, 9.46], [1.11, 4.17, 10.84], [0.61, 2.83, 2.12], [2.39, 1.21, 3.12], [8.21, 5.69, 5.72], [2.85, 5.12, 5.42], [9.57, 0.74, 8.48], [4.18, 8.71, 5.54], [5.47, 5.59, 10.14], [10.65, 7.36, 2.16], [6.8, 7.26, 3.81], [6.64, 10.55, 6.38], [0.52, 6.59, 10.38], [5.0, 9.35, 7.99], [3.54, 2.03, 5.56], [9.38, 4.82, 1.23]], "Si": [[4.4, 2.04, 0.33], [0.99, 7.94, 6.49], [9.37, 1.45, 4.08], [2.01, 10.57, 2.48], [3.99, 1.81, 8.85], [5.9, 10.7, 7.82], [1.58, 5.79, 4.43], [8.84, 4.39, 10.56], [10.62, 3.78, 5.26], [6.73, 0.69, 5.05], [4.3, 5.44, 6.22], [4.95, 2.38, 6.31], [1.2, 10.65, 0.2], [8.63, 10.52, 9.35], [3.17, 8.3, 4.28], [1.02, 2.06, 3.53], [10.08, 1.56, 9.9], [1.45, 2.71, 0.69], [2.88, 6.76, 8.48], [5.05, 8.16, 6.83], [5.35, 6.44, 3.36], [6.11, 4.1, 9.58], [9.69, 6.49, 5.6], [9.51, 0.12, 1.65], [6.88, 6.66, 5.38], [6.45, 5.61, 0.67]], "Zr": [[3.83, 8.38, 0.89], [0.04, 8.01, 9.12], [0.17, 4.76, 8.82], [2.16, 3.5, 6.72], [0.36, 5.71, 1.46]]}}, "density": {"method": "The volume that VASP's r²SCAN+rVV10 gave after the learned potential's quench.", "known_error": "It was 4% from the measured density (root mean square) in 45 oxide glasses and dense films.", "g_per_cm3": 3.21}, "thermal_conductivity": {"method": "Calculated by the harmonic theory of Allen and Feldman, in r²SCAN+rVV10 without spin, by our plane-wave PAW DFT code. That relaxed the cell's atoms again at its volume, to 0.003 eV/Å, and found its force constants by perturbation theory, at 500 eV and Γ. They were interpolated to 4×4×4 wavevectors, with the long-ranged forces of the Born charges. A mode's diffusivity sums its couplings to the others by the heat flux, and we gave that sum's delta function a Gaussian's standard deviation of 1.4 meV, which is four spacings of the lower half of the modes. The modes have Bose–Einstein statistics, and the structure is frozen at every temperature. Anharmonicity, the long free paths of sound waves, any electrons' heat and a film's interfaces are left out.", "known_error": "It usually reads low, and it failed its check on films. For about 55 bulk oxide glasses at room temperature, it gave a median 0.8 of the measured value, and 0.65 to 1.1 for eight in ten. About a quarter of those were measured as diffusivities, which we multiplied by our own heat capacities. For 19 oxide and nitride films the median was 0.8 too, but that range was 0.5 to 1.6, and it predicted the changes between one laboratory's films no better than assuming none. In–Zn and In–Ga–Zn oxides read 0.45 to 0.75, and no oxide of Hf or Zr could be checked. Other temperatures are nearly unchecked, and the cold values can be much lower still, as Si₃N₄'s was at 100 K.", "at_300_k_w_per_m_k": 0.878, "along_x_y_and_z_at_300_k_w_per_m_k": [0.933, 0.818, 0.883], "by_temperature_w_per_m_k": {"100 K": 0.422, "150 K": 0.6, "200 K": 0.723, "250 K": 0.812, "300 K": 0.878, "400 K": 0.968, "500 K": 1.02, "600 K": 1.06}}, "dielectric_response": {"method": "Perturbation theory in r²SCAN+rVV10 by our DFT code, on a shifted 2×2×2 mesh, with the ions' part from the harmonic modes at Γ. One soft mode can dominate that part in a cell.", "known_error": "These weren't themselves checked against measurements. In 356 oxide cells both constants were a median 2% above those of a method in VASP, whose static constant erred by about 25% against measured oxides. That one was 1.6 to 1.8 times too high for five of nine films with much La or Zr, and only 0.4 to 0.6 of the four highest measured constants, those of Nb₂O₅, SrTa₂O₆, LaLuO₃ and a bismuth borate.", "electronic_dielectric_constant": 3.52, "static_dielectric_constant": 10.9, "mean_born_charges_e": {"Ca": 2.48, "N": -2.34, "O": -2.03, "Si": 3.14, "Zr": 4.26}}, "run_times": ["r²SCAN+rVV10 relaxation, perturbation theory with a field and Allen–Feldman sums in our DFT code (100 atoms): 699 s on 16 vCPUs (Intel Xeon)."]}